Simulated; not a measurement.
{"title": "Ca dissolved in TiN", "series": ["Ca in conducting nitrides, on a metal's site", "Guests in TiN, on the Ti site"], "method": "Plane-wave PAW DFT in our DFT code, in a neutral periodic cell of the ideal crystal, of fixed size, at 0 K, with no zero-point energy or spin–orbit coupling. The learned potential PET-OMat-S 1.0 proposed starting structures, and gives none of the values. r²SCAN relaxed them with quicker settings: a 2×2×2 k-mesh, a smearing of 0.2 eV, coarser grids, larger cores for a host's late metals, and plane waves that fade out around 390 eV. r²SCAN's energies are single points at those structures, on a 6×6×6 mesh (interpolated from a coarser one) with that cutoff at 510 eV and a search for lower electronic and magnetic states, and are extrapolated from a smearing of 0.1 eV to none. PBEsol, RPBE and optB86b-vdW gave single points on the coarse mesh, with spin only where r²SCAN has moments and with those structures stretched to each one's own lattice, and take r²SCAN's correction for the mesh.", "definitions": "A solution energy is that of putting one guest atom in the crystal, and is positive where that costs energy. The guest comes from face-centred cubic Ca. A removed host atom goes to a reservoir at either of two limits. Each is where the host meets that pure element (hexagonal close-packed Ti; N₂ gas) or, if that comes first, where the other element's vacancies cost nothing. Each method has its own limits, which are named as in r²SCAN. These are outer bounds, which ignore antisites, the host's other compounds and any that the guest would form. A relaxation volume is by how much the defect would swell a free crystal, from the cell's pressure. The strain energy is roughly what that swelling would take off the solution energy, and hasn't been taken off. A route's highest saddle includes the making of any vacancy, and so is its activation energy in equilibrium, along its easiest direction. Routes and sites that aren't listed aren't compared, and may be lower.", "known_errors": "These solution energies haven't been checked against measurements. In compounds, activation energies were on average 51% off the measured ones, and 9 of 10 were too high. That misses our mark for the values. In tests, a final mesh 1.6 times as dense moved 9 solution energies by 0.03 eV on average (0.9% of their size, and 0.06 eV at most). Cells of twice the size moved 15 solution energies by 0.05 eV on average (1.4% of their size, and 0.19 eV at most). VASP in our DFT code's place moved 9 solution energies by 0.01 eV on average (0.3% of their size, and 0.03 eV at most).", "host": {"name": "TiN", "structure": "rock salt", "space_group": "Fm-3m (225)", "r²SCAN lattice constants, Å": [4.232, 4.232, 4.232], "r²SCAN bulk modulus, GPa": 296, "supercell": "128 sites, at least 11.97 Å from their images", "formation energy, eV per atom": {"r²SCAN": -1.95, "PBEsol": -1.93, "RPBE": -1.52, "optB86b-vdW": -1.94}, "r²SCAN mean Bader charges, e": {"Ti": 1.83, "N": -1.83}, "r²SCAN chemical potentials, in eV from the pure elements'": {"Ti-rich (where N vacancies cost nothing)": {"Ti": -0.89, "N": -3.01}, "N-rich (where Ti vacancies cost nothing)": {"Ti": -3.11, "N": -0.8}}}, "sites": {"on the Ti site": {"solution energy, eV": {"against pure Ti": {"r²SCAN": 2.22, "PBEsol": 2.4, "RPBE": 2.25, "optB86b-vdW": 2.17}, "Ti-rich (where N vacancies cost nothing)": {"r²SCAN": 1.33, "PBEsol": 1.31, "RPBE": 1.26, "optB86b-vdW": 1.23}, "N-rich (where Ti vacancies cost nothing)": {"r²SCAN": -0.89, "PBEsol": -1.22, "RPBE": -0.51, "optB86b-vdW": -1.29}}, "agreement": "r²SCAN, PBEsol, RPBE and optB86b-vdW put its value against pure Ti from 2.17 to 2.40 eV, a spread of 10% of r²SCAN's value.", "in r²SCAN": {"guest's nearest atoms' distances, Å": {"N": [2.23, 2.24, 2.24, 2.24, 2.24, 2.24]}, "guest's Bader charge, e": 1.3, "guest's Bader volume, Å³": 9.2, "guest's moment, μB": 0.0, "relaxation volume, Å³": 6.9, "those distances in the perfect crystal, Å": {"N": [2.12, 2.12, 2.12, 2.12, 2.12, 2.12]}, "guest's distance from the site, Å": 0.0, "largest move of a host atom, Å": 0.12, "strain energy of the fixed cell, eV": 0.04, "atoms around the guest (x y z from it, Å)": "N 2.24 0.00 0.00; N 0.00 2.24 0.00; N 0.00 0.00 2.24; N 0.00 0.00 -2.23; N 0.00 -2.24 0.00; N -2.24 0.00 0.00; Ti 2.13 2.13 0.00; Ti 0.00 2.13 -2.13; Ti 2.13 0.00 -2.13; Ti 2.13 0.00 2.13; Ti 0.00 2.13 2.13; Ti -2.13 0.00 -2.13; Ti 0.00 -2.13 -2.13; Ti -2.13 2.13 0.00; Ti -2.13 -2.13 0.00; Ti 2.13 -2.13 0.00; Ti 0.00 -2.13 2.13; Ti -2.13 0.00 2.13"}}}, "compared": {"Ti-rich (where N vacancies cost nothing)": {"each route's highest saddle over the guest on its lowest site, eV": {"by Ti vacancies": {"r²SCAN": 5.89, "PBEsol": 6.38, "RPBE": 5.09, "optB86b-vdW": 6.23}}}, "N-rich (where Ti vacancies cost nothing)": {"each route's highest saddle over the guest on its lowest site, or in a pair with a vacancy where that lies lower, eV": {"by Ti vacancies": {"r²SCAN": 3.7, "PBEsol": 3.86, "RPBE": 3.35, "optB86b-vdW": 3.74}}, "such a pair's depth under the lowest site, with its vacancy paid for and with no clusters, eV": {"on Ti sites": {"r²SCAN": 0.02, "PBEsol": 0.02, "RPBE": 0.03, "optB86b-vdW": 0.02}}}}, "run_times": ["r²SCAN relaxation of the perfect supercell, in our DFT code (128 atoms): 56 s on 16 vCPUs (AMD EPYC).", "r²SCAN single points at the full cutoff, on the fine mesh with a search for lower electronic states, and on the coarse mesh, in our DFT code (128 atoms): 344 s on 32 vCPUs (AMD EPYC).", "single points in PBEsol, RPBE, optB86b-vdW, in our DFT code (128 atoms): 128 s on 8 vCPUs (AMD EPYC).", "relaxations of a reference crystal or molecule in each functional, in our DFT code, 8 runs (2 to 4 atoms): 6 to 14 s each on 8 vCPUs (AMD EPYC).", "a search for single sites' forms with the learned potential PET-OMat-S 1.0, which only proposes structures (128 atoms): 49 s on 4 vCPUs (AMD EPYC).", "r²SCAN relaxations of one site, in our DFT code (128 atoms): 111 s on 8 vCPUs (AMD EPYC 9755).", "r²SCAN single points at the full cutoff, on the fine mesh with a search for lower electronic states, and on the coarse mesh, in our DFT code (128 atoms): 37 s on one H100.", "single points in PBEsol, RPBE, optB86b-vdW, in our DFT code (128 atoms): 10 s on one H100."]}